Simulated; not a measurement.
{"formula": "K2CuMnCl6", "space_group": "I4/mmm", "property": "relaxed structure and formation energy", "method": {"name": "r²SCAN+U (U = 1.7 eV on Mn)", "program": "dft", "known_error": "On oxides and halides with a U in our tests, it missed measured formation enthalpies by 0.03 eV per atom and volumes by 1% on average. Its competing phases and elements may have used any of our builds. Put on one zero, their energies agreed within 0.13 meV per atom in nine of ten, but about one magnetic run in fifty ended in another state."}, "notes": ["A learned potential took the relaxation's first steps, and DFT finished it. No distortion of lower symmetry was looked for, except any that an order of spins or orbitals brings, so the crystal may be unstable against one.", "The hull is built from a list of measured and predicted phases of these elements, in the same method. Most of those were relaxed by a learned potential and then loosely by DFT, which in a few left the potential's cell as it was.", "The energies of the metals with a U, and of O₂, F₂ and Cl₂, each have a shift that is fitted to measured formation enthalpies.", "A label such as Cl1 counts that element's sites, in the structure's order.", "The formation energy is relative to bcc K, fcc Cu, Mn's fitted energy and Cl₂'s fitted energy.", "r²SCAN binds monovalent Cu in halides too weakly against divalent Cu and the metal, by 0.3 to 0.5 eV for each Cu atom in our tests against measurement. So it makes the real CuCl, CuBr and CuI unstable, and halides with less Cu too stable.", "r²SCAN+U can choose the wrong magnetic order, or give one to a crystal that really has none."], "caution": "Some of these results are doubtful; see the notes after them.", "structure": {"cell": {"a": 6.848, "c": 10.297}, "sites": [["K", "4d", 0, 0.5, 0.25], ["Cu", "2a", 0, 0, 0], ["Mn", "2b", 0, 0, 0.5], ["Cl", "4e", 0, 0, 0.2664], ["Cl", "8h", 0.2392, 0.2392, 0]], "relaxed_in": "r²SCAN+U (U = 1.7 eV on Mn)", "before_relaxation": {"source": "a calculated one from the Alexandria database", "space_group": "Fm-3m", "cell": {"a": 9.838}, "sites": [["K", "8c", 0.25, 0.25, 0.25], ["Cu", "4a", 0, 0, 0], ["Mn", "4b", 0.5, 0.5, 0.5], ["Cl", "24e", 0.2518, 0, 0]]}}, "values": {"formation_energy_eV_per_atom": -1.611, "energy_above_hull_meV_per_atom": 20, "band_gap_eV": 0.07, "gap_is_direct": false, "least_direct_gap_eV": 0.38, "density_g_per_cm3": 2.82, "volume_Å3_per_atom": 24.15, "magnetic_order": "ferrimagnetic", "kind_of_order_is_decided_in_this_method": true, "net_moment_μB_per_formula_unit": 4.0, "dimensions_of_bonding": 3, "is_polar": false, "nearest_neighbours_Å": {"Cu–Cl": 2.32, "Mn–Cl": 2.41, "K–Cl": 3.43}, "neighbours": {"K": "12 Cl (4 at 3.43 and 8 at 3.54 Å) [KCl₁₂ cuboctahedron]", "Cu": "6 Cl (4 at 2.32 and 2 at 2.74 Å) [CuCl₆ octahedron, uneven bonds]", "Mn": "6 Cl (2 at 2.41 and 4 at 2.53 Å) [MnCl₆ octahedron]", "Cl1": "1 Mn at 2.41 Å, 1 Cu at 2.74 Å (Mn–Cl–Cu 180°) and 4 K at 3.43 Å", "Cl2": "1 Cu at 2.32 Å, 1 Mn at 2.53 Å (Cu–Cl–Mn 180°) and 4 K at 3.54 Å"}, "lowest_mixture_of_other_formulas": [{"formula": "KCuCl3", "space_group": "P2_1/c", "share_of_atoms": 0.5, "formation_energy_eV_per_atom": -1.354, "structure_is_from": "the Materials Project"}, {"formula": "KMnCl3", "space_group": "Pnma", "share_of_atoms": 0.5, "formation_energy_eV_per_atom": -1.909, "structure_is_from": "the Materials Project"}], "energy_above_that_mixture_meV_per_atom": 20}, "notes_on_the_results": {"notes": ["The crystal's relaxation began in space group Fm-3m with 10 atoms in the primitive cell, and didn't keep that symmetry.", "Through its 6 Cl, Cu shares corners with 6 Mn. Through its 6 Cl, Mn shares corners with 6 Cu. That count leaves out K.", "Another structure of this formula, one from Alexandria in space group Fm-3m, lies 4 meV per atom above the crystal, which counts as a tie, and its volume is about 2% smaller.", "The gap depends on the magnetic order: on the k-points of the final runs in r²SCAN+U, an order with opposed spins at +10.7 meV per Mn has a gap of about 0.6 eV, where the given order has none.", "Occupations of the d shells' natural orbitals, out of 1 for each spin, with U = 1.7 eV on Mn: Mn, majority 1.00 × 3, 0.96, 0.94 and minority 0.13, 0.10, 0.04 × 2, 0.03.", "The electrons with a U may settle in several states, and this is the lowest that a search found in this cell.", "The band gap is indirect, from Γ to a point near k = (0.5, 0, 0). Both edges of the gap belong to the majority spin. The least direct gap within one spin lies at a point near k = (0.43, 0, 0.01). Here k is in the reciprocal axes of the conventional cell.", "The crystal has moments on Cu, which has no U, and in our tests on such compounds so narrow a gap in r²SCAN+U was typically a seventh of HSE06's."]}, "run_times": {"relaxation_and_ground_state": ["The learned potential PET-OMat, first guess at the structure, which DFT may not use (10 atoms): 15 s on 4 vCPUs (Intel Xeon).", "r²SCAN+U single point, 2 runs (spin-polarised): 26 s (10 atoms, 4×4×4 k-mesh) and 42 s (20 atoms, 54 k-points, light settings) on 4 vCPUs (Intel Xeon).", "r²SCAN+U single point, 2 runs (40 atoms, spin-polarised, light settings): 31 s (32 k-points) and 54 s (3×3×3 k-mesh) on 16 vCPUs.", "r²SCAN+U search for the lowest filling of the orbitals, 3 runs (spin-polarised, light settings): from 11 s (10 atoms, 16 k-points) to 81 s (40 atoms, 9 k-points) on 4 vCPUs (Intel Xeon), summing to 1.7 min.", "r²SCAN+U single point, 17 runs (spin-polarised): from 11 s (10 atoms, 4×4×4 k-mesh) to 45 s (40 atoms, 9 k-points, light settings) on 4 vCPUs (Intel Xeon), summing to 5.3 min.", "r²SCAN+U single point, 5 runs (spin-polarised): from 11 s (20 atoms, 64 k-points, light settings) to 47 s (40 atoms, 128 k-points) on 16 vCPUs (Intel Xeon), summing to 2.0 min.", "r²SCAN+U relaxation, 6 runs (spin-polarised): from 16 s (10 atoms, 192 k-points, 6 steps) to 4.3 min (40 atoms, 50 k-points, 10 steps) on 16 vCPUs (Intel Xeon), summing to 8.6 min.", "r²SCAN+U single point with band energies, 3 runs (10 atoms, 400 k-points, spin-polarised): from 15 s (bands at 21 k-points) to 18 s (bands at 11 k-points) on 16 vCPUs (Intel Xeon), summing to 50 s.", "Together these used 4.0 vCPU-hours."]}}